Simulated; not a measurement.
{"formula": "CdBr2·2H2O", "space_group": "C2/m", "property": "refractive index and optical absorption", "method": {"name": "r²SCAN+rVV10 by independent particles, moved to HSE06's gap, without excitons, local fields, phonons or spin–orbit coupling", "program": "dft", "known_error": "In our tests on 54 crystals with direct gaps over 1.2 eV, it missed the refractive index measured below the gap by 3% on average, while Abbe numbers were about a quarter too high, and absorption near the edge was often only half the measured."}, "notes": ["Local fields would lower the index and the absorption most for light polarised perpendicular to its chains.", "The remaining notes are on the crystal's structure and ground state.", "The gap in r²SCAN+rVV10 is typically 20 to 30% too narrow, by our tests."], "values": {"refractive_index_at_long_wavelengths": 1.75, "electronic_permittivity": 3.05, "refractive_index_at_589_nm": 1.78, "refractive_index_at_589_nm_by_polarisation": {"along b": 1.7, "at 41° from c": 1.78, "at 48° from a": 1.85}, "birefringence_at_long_wavelengths": 0.13, "birefringence_at_589_nm": 0.143, "abbe_number": 34, "onset_of_direct_absorption_at_1_per_μm_eV": 4.87, "onset_above_band_gap_eV": 0.54, "onset_of_direct_absorption_at_10_per_μm_eV": 5.47, "direct_absorption_at_589_nm_per_μm": 0, "efficiency_of_an_ideal_solar_cell_0.5_μm_thick_by_direct_absorption_percent": 0.0}, "structure": {"cell": {"a": 7.653, "b": 9.261, "c": 3.924, "beta": 97.02}, "sites": [["Cd", "2a", 0, 0, 0], ["O", "4g", 0, 0.2469, 0], ["H", "8j", 0.0771, 0.3091, 0.1505], ["Br", "4i", 0.2541, 0, 0.5554]], "relaxed_in": "r²SCAN+rVV10", "starting_structure": "a calculated one from the Alexandria database"}, "ground_state": {"method": "r²SCAN+rVV10", "program": "dft", "energy_above_hull_meV_per_atom": 21, "magnetic_order": "none"}, "notes_on_the_results": {"notes": ["Every transition is moved up by 0.69 eV, which makes the least direct gap 4.34 eV, as in HSE06. The band gap in HSE06 is 4.32 eV, and without phonons nothing is absorbed between the two.", "The transition across r²SCAN+rVV10's least direct gap, at Γ, is forbidden or nearly so: its Kane energy 2|p|²/m is under 0.01 eV. The first transition at that point whose mean Kane energy is 1 eV or more lies 0.50 eV higher.", "Direct absorption that is under 1 per μm, but can still matter in a thick piece, begins at the least direct gap of 4.34 eV.", "Some polarisation reaches 1 per μm at 4.83 eV, and at 5.10 eV all of them do, a spread of 0.26 eV. The first polarisation lies at 24° from a and the last at 36° from c, 86° apart.", "Up to 11 eV, the mean ε₂, smoothed by 0.1 eV, has peaks of 2.4 at 6.8 eV, 4.8 at 8.2 eV and 3.8 at 9.6 eV.", "The onsets share the error of HSE06's gap. In our tests on crystals other than halides to which it gave 4 to 6 eV, HSE06 missed 14 measured band gaps by 0.4 eV on average, nearly always too narrow, and 28 edges of absorption by as much, either way."]}, "run_times": {"this_property": ["HSE06 single point with band energies (9 atoms, 36 k-points, bands at 4 k-points): 15 s on 16 vCPUs (Intel Xeon).", "r²SCAN+rVV10 single point with independent-particle optics (9 atoms, 120 k-points, 60-point k-mesh for the optics, 55 bands, k·p interpolation between the k-points): 33 s on 4 vCPUs (Intel Xeon).", "r²SCAN+rVV10 single point with independent-particle optics (9 atoms, 120 k-points, 1 k-point for the optics, 17 empty bands): 22 s on 4 vCPUs (Intel Xeon).", "Together these used 7.7 vCPU-minutes."]}}